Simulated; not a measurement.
{"series": "Films of PtPb (space group P6_3/mmc) with diffuse faces", "what_changes": "the face and the current's direction", "about": "These values are gathered from the members' own records, and the series may have further members that aren't given here. A pair of members is compared in the methods that have both. The methods disagree on it if two put it in opposite orders, each by more than any stated margin, and it's otherwise too close to tell if one is within that margin. Signs are counted likewise. A percentage is null where the mean size is within the margin. Agreement between methods doesn't show that they're right.", "quantities": [{"quantity": "the resistivity at 10 nm and 295 K, in µΩ cm", "methods_and_checks": ["Plane-wave PAW DFT, on perfect crystals, each at its functional's own 0 K lattice. Each film or square line is a flawless single crystal at 295 K, with the bulk's bands, and with walls that are assumed to scatter every electron diffusely. Grain boundaries, liners, surface states and confinement are left out, so the narrowest widths only show that model's limit. It's solved in the relaxation-time approximation, in which each state takes the transport time of the nearest patch of the Fermi surface in the bulk's full Boltzmann solution for scattering by phonons. A mean is over 192 evenly spread orientations, as for long grains in series. This model passed its lab check on elemental metals' films. With diffuse faces the main method differed from 16 measured rises in resistivity of thin single-crystal films, of 6 elemental metals and nearly all from one laboratory, by 39% on average (12 too low), where our limit for passing is 50%, and gave about half of the one magnet's. It differed from 12 less certain values by a factor of 1.5 on average. An earlier study of this model missed a stricter limit on more films. Lines are unchecked. No compound has a firm check. The indices count a conventional cell whose a, b and c are 4.32, 4.32 and 5.52 Å."], "members": [{"member": "(0001), with the current along [11-20]", "r²SCAN": 17.9, "PBEsol": 17.4, "RPBE": 22.9, "r²SCAN with spin–orbit coupling": 21.5}, {"member": "(0001), with the current at right angles to [11-20]", "r²SCAN": 17.9, "PBEsol": 17.4, "RPBE": 22.9, "r²SCAN with spin–orbit coupling": 21.5}, {"member": "(10-10), with the current along [-12-10]", "r²SCAN": 18.3, "PBEsol": 17.7, "RPBE": 23.1, "r²SCAN with spin–orbit coupling": 21.8}, {"member": "(10-10), with the current at right angles to [-12-10]", "r²SCAN": 38.9, "PBEsol": 37.9, "RPBE": 43.8, "r²SCAN with spin–orbit coupling": 48.9}, {"member": "(11-20), with the current along [0001]", "r²SCAN": 39.1, "PBEsol": 38.1, "RPBE": 44.1, "r²SCAN with spin–orbit coupling": 49.2}, {"member": "(11-20), with the current at right angles to [0001]", "r²SCAN": 18.2, "PBEsol": 17.6, "RPBE": 23.3, "r²SCAN with spin–orbit coupling": 21.7}, {"member": "(10-11), with the current along [-12-10]", "r²SCAN": 18.0, "PBEsol": 17.5, "RPBE": 23.0, "r²SCAN with spin–orbit coupling": 21.6}, {"member": "(10-11), with the current at right angles to [-12-10]", "r²SCAN": 29.9, "PBEsol": 29.1, "RPBE": 35.1, "r²SCAN with spin–orbit coupling": 37.6}], "agreement": {"margin": 0.2, "all methods": {"on_each_member's_sign": {"agree": 8, "disagree": 0}, "on_each_pair's_order": {"agree": 17, "disagree": 0, "too_close_to_tell": 11}}, "PBEsol against r²SCAN": {"on_each_member's_sign": {"agree": 8, "disagree": 0}, "on_each_pair's_order": {"agree": 19, "disagree": 0, "too_close_to_tell": 9}, "mean_difference": -0.687, "mean_absolute_difference_as_percent_of_the_mean_size": 2.8, "mean_absolute_difference_in_changes_between_members_as_percent_of_their_mean_size": 2.4}, "RPBE against r²SCAN": {"on_each_member's_sign": {"agree": 8, "disagree": 0}, "on_each_pair's_order": {"agree": 19, "disagree": 0, "too_close_to_tell": 9}, "mean_difference": 5.0, "mean_absolute_difference_as_percent_of_the_mean_size": 20.2, "mean_absolute_difference_in_changes_between_members_as_percent_of_their_mean_size": 1.3}, "r²SCAN with spin–orbit coupling against r²SCAN": {"on_each_member's_sign": {"agree": 8, "disagree": 0}, "on_each_pair's_order": {"agree": 19, "disagree": 0, "too_close_to_tell": 9}, "mean_difference": 5.7, "mean_absolute_difference_as_percent_of_the_mean_size": 23.0, "mean_absolute_difference_in_changes_between_members_as_percent_of_their_mean_size": 31.5}}}]}